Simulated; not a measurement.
{"formula": "Ca2GaRhO5", "space_group": "Cmc2_1", "property": "relaxed structure and formation energy", "method": {"name": "r²SCAN", "program": "dft", "known_error": "On oxides and halides in our tests, it missed measured formation enthalpies by 0.07 eV per atom and volumes by 1% on average. Its competing phases and elements may have used any of our builds. Put on one zero, their energies agreed within 0.13 meV per atom in nine of ten, but about one magnetic run in fifty ended in another state."}, "notes": ["A learned potential took the relaxation's first steps, and DFT finished it. No distortion of lower symmetry was looked for, except any that an order of spins or orbitals brings, so the crystal may be unstable against one.", "The hull is built from a list of measured and predicted phases of these elements, in the same method. Most of those were relaxed by a learned potential and then loosely by DFT, which in a few left the potential's cell as it was.", "In our tests the cohesive energies of 22 transition metals missed by 0.4 eV per atom on average, and a compound carries its elements' errors in proportion.", "A label such as Ca1 counts that element's sites, in the structure's order.", "The formation energy is relative to fcc Ca, α-Ga, fcc Rh and O₂ molecules.", "Our list of phases has no other structure of this formula, so none was compared.", "In our tests on compounds of Rh, Ir, Pd, Pt or Au with oxygen or a halogen, the gap in r²SCAN was typically 30 to 50% narrower than HSE06's, which may itself be too wide."], "structure": {"cell": {"a": 3.219, "b": 12.875, "c": 10.188}, "sites": [["Ca", "4a", 0, 0.0976, 0], ["Ca", "4a", 0, 0.1455, 0.3691], ["Ga", "4a", 0, 0.466, 0.2206], ["Rh", "4a", 0, 0.2193, 0.642], ["O", "4a", 0, 0.0616, 0.6294], ["O", "4a", 0, 0.2726, 0.011], ["O", "4a", 0, 0.3085, 0.2651], ["O", "4a", 0, 0.3823, 0.6697], ["O", "4a", 0, 0.4961, 0.8931]], "relaxed_in": "r²SCAN", "before_relaxation": {"source": "a calculated one from the Alexandria database", "space_group": "Cmc2_1", "cell": {"a": 3.262, "b": 13.008, "c": 10.411}, "sites": [["Ca", "4a", 0, 0.095, 0], ["Ca", "4a", 0, 0.1455, 0.361], ["Ga", "4a", 0, 0.462, 0.2168], ["Rh", "4a", 0, 0.2214, 0.6315], ["O", "4a", 0, 0.0633, 0.6236], ["O", "4a", 0, 0.2702, 0.0007], ["O", "4a", 0, 0.3049, 0.2527], ["O", "4a", 0, 0.3845, 0.6649], ["O", "4a", 0, 0.4984, 0.8868]]}}, "values": {"formation_energy_eV_per_atom": -2.297, "energy_above_hull_meV_per_atom": 28, "cohesive_energy_eV_per_atom": 5.26, "band_gap_eV": 1.86, "gap_is_direct": true, "least_direct_gap_eV": 1.86, "density_g_per_cm3": 5.24, "volume_Å3_per_atom": 11.73, "magnetic_order": "none", "dimensions_of_bonding": 3, "is_polar": true, "nearest_neighbours_Å": {"Ga–O": 1.82, "Rh–O": 2.03, "Ca–O": 2.26}, "neighbours": {"Ca1": "8 O (6 at 2.26 to 2.44 and 2 at 3.13 Å)", "Ca2": "8 O at 2.35 to 2.86 Å", "Ga": "5 O at 1.82 to 2.08 Å [GaO₅ trigonal bipyramid]", "Rh": "6 O at 2.03 to 2.12 Å [RhO₆ octahedron, angles 78 to 102°]", "O1": "2 Ga at 1.89 Å, 1 Rh at 2.03 Å and 2 Ca at 2.44 and 2.86 Å", "O2": "2 Rh at 2.09 Å and 3 Ca (1 at 2.26 and 2 at 2.41 Å)", "O3": "2 Rh at 2.07 Å, 1 Ga at 2.08 Å and 3 Ca (1 at 2.35 and 2 at 3.13 Å)", "O4": "1 Ga at 2.02 Å, 1 Rh at 2.12 Å (Ga–O–Rh 173°) and 4 Ca (2 at 2.38 and 2 at 2.62 Å)", "O5": "1 Ga at 1.82 Å and 4 Ca (2 at 2.34 and 2 at 2.44 Å)"}, "shortest_distances_of_other_pairs_Å": {"Ca–Rh": 2.94, "Ga–Rh": 2.99, "Ca–Ga": 3.2, "Ca–Ca": 3.22, "Ga–Ga": 3.22, "Rh–Rh": 3.22}, "lowest_mixture_of_other_formulas": [{"formula": "Ca3Ga4O9", "space_group": "Cmm2", "share_of_atoms": 0.444, "formation_energy_eV_per_atom": -2.57, "structure_is_from": "the Materials Project"}, {"formula": "CaRh2O4", "space_group": "Pnma", "share_of_atoms": 0.389, "formation_energy_eV_per_atom": -1.662, "structure_is_from": "the Materials Project"}, {"formula": "CaO", "space_group": "Fm-3m", "share_of_atoms": 0.167, "formation_energy_eV_per_atom": -3.219, "structure_is_from": "the Materials Project"}], "energy_above_that_mixture_meV_per_atom": 28}, "notes_on_the_results": {"notes": ["Through its 8 O, Ca1 shares faces with 3 Ca, edges with 3 Ca, 4 Ga and 3 Rh, and corners with 4 Ca and 3 Rh. Through its 8 O, Ca2 shares faces with 3 Ca and 1 Rh, edges with 3 Ca, 2 Ga and 2 Rh, and corners with 4 Ca, 3 Ga and 2 Rh. Through its 5 O, Ga shares edges with 6 Ca and 2 Rh, and corners with 3 Ca, 2 Ga (Ga–O–Ga 117°) and 1 Rh. Through its 6 O, Rh shares a face with 1 Ca, edges with 5 Ca, 2 Ga and 2 Rh, and corners with 5 Ca and 1 Ga.", "No moments survive from a start with parallel spins.", "The band gap is direct, at Γ."]}, "run_times": {"relaxation_and_ground_state": ["The learned potential PET-MAD, first guess at the structure, which DFT may not use (18 atoms): 19 s on 4 vCPUs (AMD EPYC).", "r²SCAN single point, 2 runs (18 atoms): 29 s (180 k-points) and 37 s (81 k-points, spin-polarised) on 4 vCPUs (AMD EPYC).", "r²SCAN relaxation (18 atoms, 81 k-points, 6 steps): 15 s on 16 vCPUs (AMD EPYC).", "r²SCAN single point with band energies (18 atoms, 81 k-points, bands at 84 k-points): 18 s on 16 vCPUs (AMD EPYC).", "r²SCAN single point with band energies (18 atoms, 81 k-points, bands at 4 k-points): 16 s on 4 vCPUs (AMD EPYC).", "Together these used 16 vCPU-minutes."]}}